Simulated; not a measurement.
{"formula": "La8PdCu2", "space_group": "C2/m", "property": "optical response and colour of a metal", "method": {"name": "r²SCAN", "program": "dft", "known_error": "In our tests on 21 metals, its reflectance near 633 nm missed the measured one by 4 percentage points in the median, but by 19 to 28 in copper, TiN and AuAl₂, and in an earlier test by 38 in VN."}, "notes": ["The spectrum is that of independent particles, without local fields or spin–orbit coupling. The free electrons' damping isn't calculated, but taken as 0.1 eV. The transitions between bands are smeared by 0.1 eV, and their lifetimes, which would smooth peaks and dips, are left out.", "A reflectance is a flat surface's at normal incidence, and the colour is that of its mirror reflection in daylight. They and ε are means over polarisations. The film is free-standing and has that mean ε, and the sunlight is AM1.5G. The sphere is far smaller than the wavelength, and a value for a range is a mean over photon energy.", "r²SCAN misplaces the f levels of La, so the transitions from or to them are unreliable.", "The lowest plasmon is taken as the first energy at which ε₁ rises through zero with an ε₂ under 2, or under 5 if that zero is sharp. The strongest peak of energy loss can lie far higher. Over 8 eV ε₁ often grazes zero, so the plasmon can be many eV wide, and another zero could have counted. Its energy hasn't been tested against measurement."], "structure": {"cell": {"a": 18.775, "b": 5.196, "c": 6.97, "beta": 103.62}, "sites": [["La", "4i", 0.087, 0, 0.4533], ["La", "4i", 0.1702, 0, -0.0186], ["La", "4i", 0.3025, 0, 0.6505], ["La", "4i", 0.4678, 0, 0.2069], ["Pd", "2a", 0, 0, 0], ["Cu", "4i", 0.316, 0, 0.2507]], "relaxed_in": "r²SCAN", "starting_structure": "a calculated one from the Alexandria database"}, "values": {"unscreened_plasma_energy_of_free_electrons_eV": 2.45, "least_unscreened_plasma_energy_over_polarisations_eV": 1.88, "polarisation_of_plasmon_and_onset": "in the direction in which the crystal conducts best", "lowest_plasmon_eV": 10.67, "interband_onset_eV": null, "reflectance_percent": {"450 nm": 58, "550 nm": 68, "633 nm": 67, "650 nm": 67}, "permittivity_at_633_nm": {"ε1": -12, "ε2": 24}, "interband_ε2": {"0.5 eV": 92, "0.75 eV": 63, "1 eV": 49, "1.25 eV": 39, "1.5 eV": 35, "2 eV": 22, "3 eV": 9.0, "5 eV": 5.1}, "plasmonic_quality_−ε1/ε2_at_633_nm": 0.51, "colour_CIELAB": {"L*": 86, "a*": -3, "b*": 7, "C*": 8}, "sunlight_absorbed_by_an_opaque_piece_percent": 34, "daylight_through_a_10_nm_film_percent": 23, "width_of_hyperbolic_range_eV": 0.0, "absorption_of_a_small_sphere_in_water_um2_per_um3": {"400 to 700 nm": 19, "700 to 1350 nm": 3.9}, "mean_interband_ε2_from_800_to_2500_nm": 52}, "ground_state": {"method": "r²SCAN", "program": "dft", "energy_above_hull_meV_per_atom": 29, "magnetic_order": "none"}, "notes_on_the_results": {"notes": ["The free electrons' plasma energy is 2.45 eV (2.9 along b, 2.5 at 19° from c and 1.9 at 33° from a). The plasmon is given for light polarised in the direction in which the crystal conducts best. With the transitions between bands, the lowest plasmon lies at 10.67 eV, where that polarisation's ε₁ rises through zero and ε₂, with the free electrons' part, is 0.55.", "For light polarised in the direction in which the crystal conducts best, the ε₂ of the transitions between bands is already over 1 at 0.3 eV, the lowest energy that is looked at, so no onset is given. A clear window, in which it stays under 1 just above the plasmon, is looked for only where the plasmon lies under 5 eV.", "At 633 nm, depending on the polarisation, the reflectance runs from 65 to 70%, a contrast of 5 points.", "The absorption of a small sphere of it in water has no strong, clear peak between 0.5 and 5 eV, but rises to 104 μm² per μm³ by 5 eV. The sphere's plasmon needs ε₁ near −3.5 and a small ε₂.", "From 0.3 eV, the lowest energy that is looked at, to 0.53 eV, ε₁ is negative for one polarisation and positive for another. But to count as hyperbolic it has to be larger in size than ε₂ in both, and no such range is 0.05 eV wide. Within that stretch it comes nearest at 0.30 eV, where ε is −44 + 138i along b and 20 + 187i nearly perpendicular to the bc plane."]}, "run_times": {"this_property": ["r²SCAN single point with independent-particle optics (11 atoms, 200 k-points, 100-point k-mesh for the optics, 265 bands, k·p interpolation between the k-points): 80 s on 16 vCPUs (AMD EPYC)."]}}